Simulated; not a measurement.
{"formula": "V4SiC3", "space_group": "P6_3/mmc", "property": "Bader charges", "method": {"name": "r²SCAN, with Bader's analysis of the density", "program": "our DFT code", "known_error": "In our tests on over 100 crystals, our DFT code's and VASP's mean charges of an element differed by 0.01 e in the median, and by about 0.3 e at most, in perchlorates, where our DFT code's match a calculation with all the electrons."}, "notes": ["Sites are numbered by element in the order of the structure's list, and are given only where an element's atoms differ by 0.05 e or more.", "A Bader charge is not an oxidation state: in a salt it's usually smaller, and in an alloy it also counts how the atoms share the space.", "Our own script averages the atoms' charges, and gives any maximum of the density on a bond between two like atoms of a non-metal or metalloid to those atoms.", "Electrons between the atoms, as in an electride, count as an atom's unless the density has a maximum there."], "structure": {"cell": {"a": 2.926, "c": 21.752}, "sites": [["V", "4e", 0, 0, 0.1608], ["V", "4f", "1/3", "2/3", 0.0562], ["Si", "2c", "1/3", "2/3", 0.25], ["C", "2a", 0, 0, 0], ["C", "4f", "1/3", "2/3", 0.6116]], "relaxed_in": "r²SCAN", "starting_structure": "a calculated one from the Open Quantum Materials Database"}, "values": {"mean_charges_e": {"V": 1.43, "Si": -0.76, "C": -1.65}, "charges_of_unlike_sites_e": {"V1": 1.26, "V2": 1.59, "C1": -1.6, "C2": -1.68}, "mean_basin_volumes_Å3": {"V": 8.1, "Si": 17.2, "C": 10.4}}, "ground_state": {"method": "r²SCAN", "program": "our DFT code", "energy_above_hull_meV_per_atom": 66, "magnetic_order": "none"}, "run_times": {"this_property": ["Our DFT code, r²SCAN single point with Bader charges (16 atoms, 867 k-points): 33 s on 4 vCPUs (AMD EPYC)."]}}